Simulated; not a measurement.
{"formula": "Sc3Pd5In", "space_group": "P6_3/mcm", "property": "plasma frequency and Fermi velocity", "method": {"name": "r²SCAN", "program": "The DFT code and BoltzTraP2 26.3.1", "known_error": "In our tests on 28 metals, its plasma frequencies missed the measured ones by 13% in the median and were mostly too high, most of all in the magnets Fe and FeSn, at 1.7 and 2.6 times the measured."}, "notes": ["BoltzTraP2 interpolated the bands from 396 irreducible k-points. The sums over the Fermi surface are at 300 K, without spin–orbit coupling. The plasma frequency is Drude's, unscreened. All electrons are taken to have one mean free path λ, which isn't calculated. Correlations that make electrons heavier are left out."], "structure": {"cell": {"a": 7.997, "c": 5.641}, "sites": [["Sc", "6g", 0.3608, 0, 0.25], ["Pd", "4d", "1/3", "2/3", 0], ["Pd", "6g", 0.6844, 0, 0.25], ["In", "2b", 0, 0, 0]], "relaxed_in": "r²SCAN", "starting_structure": "a calculated one from the Alexandria database"}, "values": {"plasma_frequency_eV": 3.48, "rms_fermi_velocity_1e5_m_per_s": 4.08, "resistivity_times_mean_free_path_1e-16_ohm_m2": 18.5, "lowest_plasma_frequency_eV": 3.42, "highest_plasma_frequency_eV": 3.59, "resistivity_times_mean_free_path_along_best_axis_1e-16_ohm_m2": 17.5, "resistivity_times_mean_free_path_along_worst_axis_1e-16_ohm_m2": 19.0}, "ground_state": {"method": "r²SCAN", "program": "dft", "energy_above_hull_meV_per_atom": 60, "magnetic_order": "none"}, "notes_on_the_results": {"notes": ["The plasma frequency is 3.42 eV in the ab plane and 3.59 along c, with a root mean square of 3.48. On their own k-mesh, these sums have 0.48 states per eV and atom at the Fermi level.", "The resistivity times λ is 19.0 × 10⁻¹⁶ Ω m² in the ab plane and 17.5 along c, with a harmonic mean of 18.5."]}, "run_times": {"this_property": ["r²SCAN single point with band energies, 7 runs (18 atoms, 175 k-points): from 17 s (bands at 35 k-points) to 76 s (bands at 320 k-points) on 16 vCPUs (Intel Xeon), summing to 5.0 min.", "BoltzTraP2, band interpolation and Boltzmann transport, 4 runs (18 atoms, 7 bands): from 2 s (35 irreducible k-points) to 4 s (396 irreducible k-points) on 4 vCPUs (AMD EPYC), summing to 12 s.", "Together these used 81 vCPU-minutes."]}}